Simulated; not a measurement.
{"material": "amorphous Nb₂Sr₂O₇ on 4H-SiC", "family": "amorphous insulators on GaN and silicon carbide", "design": {"channel": "4H-SiC", "host": "Sr", "guest": "Nb", "share": 0.5, "nitrogen": 0}, "what": "one periodic stack of amorphous Nb₂Sr₂O₇ and 4H-SiC(0001), with two interfaces", "formula": "Nb16Sr16C120H24O68Si120", "method": "Quenched from the melt with the learned potential PET-MAD, and partly relaxed in r²SCAN with the channel's inner planes held. The barriers use this stack's line-up, HSE06 edges for the channel, and dielectric-dependent PBE0 edges for the vibrating glass. The channel is two mirrored halves, whose backs are capped with hydrogen and face each other across a gap.", "check_against_measurements": {"summary": "Barriers for holes were compared with 18 photoemission values from three groups, mostly of simple oxides on GaN. A change of insulator within one group's values was 0.63 eV off, against 1.03 eV for predicting no change, but among the metal oxides alone it was hardly better than predicting no change. Barriers for electrons failed the same check (1.6 eV off, no better than no change), and oxynitrides, the interface's own dipole and the other properties are unchecked.", "properties": {"barrier for holes": {"bar": "missed, with an error in a change of 0.63 eV, where 0.5 was allowed and predicting no change gives 1.03", "least_change_taken_as_resolved": "0.65 eV"}}, "failed": {"barrier for electrons": "an error in a change of 1.63 eV, against a bar of 0.50 and 1.60 for predicting no change"}}, "known_limit": "Against 12 measured cases on GaN and SiC, ten of this method's conduction edges were within about 0.8 eV, as often high as low. MgO's was about 3 eV too low, and that of an oxide of Al and Ti 1.5 eV too high. So a change in the barrier for electrons between insulators was no better than predicting none.", "caveats": ["By our own rule, a cell is partly crystallised if its cations' strongest Bragg peak is over half a perfect crystal's. Glassy ones have 0.15 to 0.4 of it, and some lie between.", "The hybrid's gaps of these glasses can miss those of real films by about 2 eV either way. Silica's is 9.9 eV against a measured 8.9 (Afanas'ev and Stesmans, 2000), and MgO's barriers on GaN are 2.3 eV for holes and 0.1 for electrons, against a measured 1.2 and 2.8 (Supardan and colleagues, 2019)."], "quench_ps": 13.8, "partly_crystallised": false, "strongest_bragg_peak_of_the_cations": 0.356, "barriers_ev": {"electrons": -0.312, "holes": 3.08}, "r2scan_gap_at_one_k_point_ev": 1.616, "largest_force_left_ev_angstrom": 0.071, "structure_from_learned_potential": {"lattice_angstrom": [[9.228, 5.328, 0.0], [-9.228, 5.328, 0.0], [0.0, 0.0, 47.382]], "sites_fractional": [["Si", 0.0017, 0.4968, 0.5769], ["Si", 0.1657, 0.8368, 0.5805], ["Si", 0.9997, 0.001, 0.5806], ["Si", 0.1678, 0.3333, 0.5776], ["Si", 0.3313, 0.6695, 0.5765], ["Si", 0.3379, 0.1725, 0.581], ["Si", 0.5014, 0.5056, 0.5775], ["Si", 0.6709, 0.8382, 0.5765], ["Si", 0.5019, 0.0028, 0.578], ["Si", 0.672, 0.3323, 0.5794], ["Si", 0.8271, 0.664, 0.5793], ["Si", 0.8384, 0.1706, 0.5774], ["C", 0.1657, 0.669, 0.5653], ["C", 0.3346, 0.0031, 0.5663], ["C", 0.1694, 0.1676, 0.5659], ["C", 0.3334, 0.5021, 0.5648], ["C", 0.5005, 0.8354, 0.5647], ["C", 0.5054, 0.3385, 0.5666], ["C", 0.6656, 0.6694, 0.5641], ["C", 0.8359, 0.0035, 0.565], ["C", 0.6691, 0.1672, 0.5647], ["C", 0.8349, 0.4993, 0.5654], ["C", 0.9977, 0.8328, 0.5662], ["C", 0.0028, 0.3332, 0.5636], ["Si", 0.1661, 0.6675, 0.5253], ["Si", 0.333, 0.0007, 0.5261], ["Si", 0.1671, 0.1662, 0.526], ["Si", 0.3333, 0.5001, 0.525], ["Si", 0.5, 0.8339, 0.5249], ["Si", 0.501, 0.3341, 0.526], ["Si", 0.6668, 0.667, 0.5249], ["Si", 0.8343, 0.0007, 0.5252], ["Si", 0.667, 0.1669, 0.5251], ["Si", 0.8334, 0.4998, 0.5256], ["Si", 0.9997, 0.8334, 0.5263], ["Si", 0.0002, 0.3328, 0.5246], ["C", 0.1667, 0.5, 0.5121], ["C", 0.3333, 0.8333, 0.5121], ["C", 0.1667, 1.0, 0.5121], ["C", 0.3333, 0.3333, 0.5121], ["C", 0.5, 0.6667, 0.5121], ["C", 0.5, 0.1667, 0.5121], ["C", 0.6667, 0.5, 0.5121], ["C", 0.8333, 0.8333, 0.5121], ["C", 0.6667, 1.0, 0.5121], ["C", 0.8333, 0.3333, 0.5121], ["C", 0.0, 0.6667, 0.5121], ["C", 0.0, 0.1667, 0.5121], ["Si", 0.1667, 0.5, 0.4721], ["Si", 0.3333, 0.8333, 0.4721], ["Si", 0.1667, 1.0, 0.4721], ["Si", 0.3333, 0.3333, 0.4721], ["Si", 0.5, 0.6667, 0.4721], ["Si", 0.5, 0.1667, 0.4721], ["Si", 0.6667, 0.5, 0.4721], ["Si", 0.8333, 0.8333, 0.4721], ["Si", 0.6667, 1.0, 0.4721], ["Si", 0.8333, 0.3333, 0.4721], ["Si", 0.0, 0.6667, 0.4721], ["Si", 0.0, 0.1667, 0.4721], ["C", 0.1667, 0.6667, 0.4588], ["C", 0.3333, 0.0, 0.4588], ["C", 0.1667, 0.1667, 0.4588], ["C", 0.3333, 0.5, 0.4588], ["C", 0.5, 0.8333, 0.4588], ["C", 0.5, 0.3333, 0.4588], ["C", 0.6667, 0.6667, 0.4588], ["C", 0.8333, 0.0, 0.4588], ["C", 0.6667, 0.1667, 0.4588], ["C", 0.8333, 0.5, 0.4588], ["C", 0.0, 0.8333, 0.4588], ["C", 0.0, 0.3333, 0.4588], ["Si", 0.1667, 0.6667, 0.4189], ["Si", 0.3333, 0.0, 0.4189], ["Si", 0.1667, 0.1667, 0.4189], ["Si", 0.3333, 0.5, 0.4189], ["Si", 0.5, 0.8333, 0.4189], ["Si", 0.5, 0.3333, 0.4189], ["Si", 0.6667, 0.6667, 0.4189], ["Si", 0.8333, 0.0, 0.4189], ["Si", 0.6667, 0.1667, 0.4189], ["Si", 0.8333, 0.5, 0.4189], ["Si", 0.0, 0.8333, 0.4189], ["Si", 0.0, 0.3333, 0.4189], ["C", 1.0, 0.5, 0.4058], ["C", 0.1667, 0.8333, 0.4058], ["C", 0.0, 0.0, 0.4058], ["C", 0.1667, 0.3333, 0.4058], ["C", 0.3333, 0.6667, 0.4058], ["C", 0.3333, 0.1667, 0.4058], ["C", 0.5, 0.5, 0.4058], ["C", 0.6667, 0.8333, 0.4058], ["C", 0.5, 1.0, 0.4058], ["C", 0.6667, 0.3333, 0.4058], ["C", 0.8333, 0.6667, 0.4058], ["C", 0.8333, 0.1667, 0.4058], ["Si", 1.0, 0.5, 0.3658], ["Si", 0.1667, 0.8333, 0.3658], ["Si", 0.0, 0.0, 0.3658], ["Si", 0.1667, 0.3333, 0.3658], ["Si", 0.3333, 0.6667, 0.3658], ["Si", 0.3333, 0.1667, 0.3658], ["Si", 0.5, 0.5, 0.3658], ["Si", 0.6667, 0.8333, 0.3658], ["Si", 0.5, 1.0, 0.3658], ["Si", 0.6667, 0.3333, 0.3658], ["Si", 0.8333, 0.6667, 0.3658], ["Si", 0.8333, 0.1667, 0.3658], ["C", 0.1667, 0.6667, 0.3525], ["C", 0.3333, 0.0, 0.3525], ["C", 0.1667, 0.1667, 0.3525], ["C", 0.3333, 0.5, 0.3525], ["C", 0.5, 0.8333, 0.3525], ["C", 0.5, 0.3333, 0.3525], ["C", 0.6667, 0.6667, 0.3525], ["C", 0.8333, 0.0, 0.3525], ["C", 0.6667, 0.1667, 0.3525], ["C", 0.8333, 0.5, 0.3525], ["C", 0.0, 0.8333, 0.3525], ["C", 0.0, 0.3333, 0.3525], ["H", 0.1667, 0.6667, 0.3299], ["H", 0.3333, 0.0, 0.3299], ["H", 0.1667, 0.1667, 0.3299], ["H", 0.3333, 0.5, 0.3299], ["H", 0.5, 0.8333, 0.3299], ["H", 0.5, 0.3333, 0.3299], ["H", 0.6667, 0.6667, 0.3299], ["H", 0.8333, 0.0, 0.3299], ["H", 0.6667, 0.1667, 0.3299], ["H", 0.8333, 0.5, 0.3299], ["H", 0.0, 0.8333, 0.3299], ["H", 0.0, 0.3333, 0.3299], ["Si", 0.9979, 0.4978, 0.0101], ["Si", 0.1643, 0.8285, 0.9988], ["Si", 0.9986, 0.9987, 0.9986], ["Si", 0.1656, 0.3319, 0.9963], ["Si", 0.3302, 0.6601, 0.999], ["Si", 0.3272, 0.1627, 0.997], ["Si", 0.5049, 0.5039, 0.9994], ["Si", 0.6657, 0.835, 0.0006], ["Si", 0.4999, 0.006, 0.9987], ["Si", 0.6624, 0.3305, 0.0], ["Si", 0.8356, 0.6686, 0.0002], ["Si", 0.8257, 0.1656, 0.0005], ["C", 0.1664, 0.6647, 0.0143], ["C", 0.3298, 0.9978, 0.0122], ["C", 0.164, 0.1666, 0.012], ["C", 0.3329, 0.4967, 0.0123], ["C", 0.4969, 0.8333, 0.012], ["C", 0.4966, 0.3318, 0.0123], ["C", 0.67, 0.6699, 0.0137], ["C", 0.832, 0.0008, 0.013], ["C", 0.6635, 0.1674, 0.0146], ["C", 0.8305, 0.4998, 0.0135], ["C", 0.0003, 0.8325, 0.0131], ["C", 0.999, 0.3307, 0.0132], ["Si", 0.168, 0.6677, 0.0542], ["Si", 0.3326, 0.0002, 0.0522], ["Si", 0.1669, 0.1671, 0.052], ["Si", 0.3333, 0.4986, 0.0523], ["Si", 0.4995, 0.8335, 0.0524], ["Si", 0.4981, 0.332, 0.0524], ["Si", 0.6673, 0.6677, 0.0532], ["Si", 0.833, 0.9998, 0.0529], ["Si", 0.6651, 0.1661, 0.0534], ["Si", 0.8317, 0.5001, 0.0542], ["Si", 0.0004, 0.8342, 0.0528], ["Si", 0.0006, 0.3317, 0.0538], ["C", 0.1667, 0.5, 0.0663], ["C", 0.3333, 0.8333, 0.0663], ["C", 0.1667, 1.0, 0.0663], ["C", 0.3333, 0.3333, 0.0663], ["C", 0.5, 0.6667, 0.0663], ["C", 0.5, 0.1667, 0.0663], ["C", 0.6667, 0.5, 0.0663], ["C", 0.8333, 0.8333, 0.0663], ["C", 0.6667, 1.0, 0.0663], ["C", 0.8333, 0.3333, 0.0663], ["C", 0.0, 0.6667, 0.0663], ["C", 0.0, 0.1667, 0.0663], ["Si", 0.1667, 0.5, 0.1063], ["Si", 0.3333, 0.8333, 0.1063], ["Si", 0.1667, 1.0, 0.1063], ["Si", 0.3333, 0.3333, 0.1063], ["Si", 0.5, 0.6667, 0.1063], ["Si", 0.5, 0.1667, 0.1063], ["Si", 0.6667, 0.5, 0.1063], ["Si", 0.8333, 0.8333, 0.1063], ["Si", 0.6667, 1.0, 0.1063], ["Si", 0.8333, 0.3333, 0.1063], ["Si", 0.0, 0.6667, 0.1063], ["Si", 0.0, 0.1667, 0.1063], ["C", 0.1667, 0.6667, 0.1196], ["C", 0.3333, 0.0, 0.1196], ["C", 0.1667, 0.1667, 0.1196], ["C", 0.3333, 0.5, 0.1196], ["C", 0.5, 0.8333, 0.1196], ["C", 0.5, 0.3333, 0.1196], ["C", 0.6667, 0.6667, 0.1196], ["C", 0.8333, 0.0, 0.1196], ["C", 0.6667, 0.1667, 0.1196], ["C", 0.8333, 0.5, 0.1196], ["C", 0.0, 0.8333, 0.1196], ["C", 0.0, 0.3333, 0.1196], ["Si", 0.1667, 0.6667, 0.1594], ["Si", 0.3333, 0.0, 0.1594], ["Si", 0.1667, 0.1667, 0.1594], ["Si", 0.3333, 0.5, 0.1594], ["Si", 0.5, 0.8333, 0.1594], ["Si", 0.5, 0.3333, 0.1594], ["Si", 0.6667, 0.6667, 0.1594], ["Si", 0.8333, 0.0, 0.1594], ["Si", 0.6667, 0.1667, 0.1594], ["Si", 0.8333, 0.5, 0.1594], ["Si", 0.0, 0.8333, 0.1594], ["Si", 0.0, 0.3333, 0.1594], ["C", 1.0, 0.5, 0.1726], ["C", 0.1667, 0.8333, 0.1726], ["C", 0.0, 0.0, 0.1726], ["C", 0.1667, 0.3333, 0.1726], ["C", 0.3333, 0.6667, 0.1726], ["C", 0.3333, 0.1667, 0.1726], ["C", 0.5, 0.5, 0.1726], ["C", 0.6667, 0.8333, 0.1726], ["C", 0.5, 1.0, 0.1726], ["C", 0.6667, 0.3333, 0.1726], ["C", 0.8333, 0.6667, 0.1726], ["C", 0.8333, 0.1667, 0.1726], ["Si", 1.0, 0.5, 0.2126], ["Si", 0.1667, 0.8333, 0.2126], ["Si", 0.0, 0.0, 0.2126], ["Si", 0.1667, 0.3333, 0.2126], ["Si", 0.3333, 0.6667, 0.2126], ["Si", 0.3333, 0.1667, 0.2126], ["Si", 0.5, 0.5, 0.2126], ["Si", 0.6667, 0.8333, 0.2126], ["Si", 0.5, 1.0, 0.2126], ["Si", 0.6667, 0.3333, 0.2126], ["Si", 0.8333, 0.6667, 0.2126], ["Si", 0.8333, 0.1667, 0.2126], ["C", 0.1667, 0.6667, 0.2259], ["C", 0.3333, 0.0, 0.2259], ["C", 0.1667, 0.1667, 0.2259], ["C", 0.3333, 0.5, 0.2259], ["C", 0.5, 0.8333, 0.2259], ["C", 0.5, 0.3333, 0.2259], ["C", 0.6667, 0.6667, 0.2259], ["C", 0.8333, 0.0, 0.2259], ["C", 0.6667, 0.1667, 0.2259], ["C", 0.8333, 0.5, 0.2259], ["C", 0.0, 0.8333, 0.2259], ["C", 0.0, 0.3333, 0.2259], ["H", 0.1667, 0.6667, 0.2485], ["H", 0.3333, 0.0, 0.2485], ["H", 0.1667, 0.1667, 0.2485], ["H", 0.3333, 0.5, 0.2485], ["H", 0.5, 0.8333, 0.2485], ["H", 0.5, 0.3333, 0.2485], ["H", 0.6667, 0.6667, 0.2485], ["H", 0.8333, 0.0, 0.2485], ["H", 0.6667, 0.1667, 0.2485], ["H", 0.8333, 0.5, 0.2485], ["H", 0.0, 0.8333, 0.2485], ["H", 0.0, 0.3333, 0.2485], ["O", 0.732, 0.8393, 0.8233], ["O", 0.0222, 0.3993, 0.8575], ["Nb", 0.8586, 0.7125, 0.6979], ["Nb", 0.0432, 0.3627, 0.6402], ["O", 0.9499, 0.9035, 0.7773], ["Nb", 0.4369, 0.5852, 0.7497], ["O", 0.1471, 0.3318, 0.9625], ["O", 0.0943, 0.1913, 0.8858], ["O", 0.5667, 0.2232, 0.7305], ["O", 0.1459, 0.6508, 0.7822], ["O", 0.0749, 0.588, 0.7242], ["O", 0.087, 0.3314, 0.7241], ["O", 0.194, 0.3566, 0.6668], ["O", 0.677, 0.3091, 0.6139], ["Sr", 0.9702, 0.6432, 0.6396], ["O", 0.8158, 0.1742, 0.9671], ["O", 0.8506, 0.1902, 0.6125], ["O", 0.072, 0.5127, 0.6633], ["O", 0.792, 0.6373, 0.6122], ["O", 0.5853, 0.6218, 0.914], ["Sr", 0.2699, 0.7123, 0.6891], ["Nb", 0.7206, 0.7172, 0.9419], ["O", 0.8649, 0.3295, 0.9212], ["Nb", 0.2009, 0.2857, 0.7018], ["Nb", 0.9897, 0.2169, 0.8581], ["O", 0.4238, 0.7205, 0.7286], ["O", 0.6617, 0.0445, 0.9153], ["O", 0.4328, 0.7871, 0.883], ["Nb", 0.3519, 0.8075, 0.8045], ["O", 0.346, 0.2153, 0.6832], ["Sr", 0.1385, 0.9423, 0.9312], ["O", 0.3157, 0.1552, 0.963], ["O", 0.6669, 0.8376, 0.6116], ["O", 0.7439, 0.0248, 0.7793], ["O", 0.4924, 0.5255, 0.6132], ["Sr", 0.164, 0.0275, 0.646], ["Sr", 0.8197, 0.3496, 0.7054], ["O", 0.3381, 0.6771, 0.6122], ["O", 0.6651, 0.8305, 0.9648], ["O", 0.994, 0.006, 0.614], ["Sr", 0.542, 0.3752, 0.6468], ["O", 0.7702, 0.5326, 0.6802], ["Nb", 0.2646, 0.7877, 0.8746], ["Nb", 0.3827, 0.1419, 0.7166], ["O", 0.6222, 0.6461, 0.7655], ["O", 0.4601, 0.6666, 0.6667], ["Nb", 0.5008, 0.6927, 0.6304], ["O", 0.874, 0.6906, 0.7348], ["Nb", 0.1024, 0.5021, 0.7555], ["O", 0.4383, 0.7278, 0.7842], ["O", 0.0278, 0.0949, 0.6885], ["O", 0.9674, 0.155, 0.819], ["Sr", 0.9417, 0.1297, 0.9315], ["Sr", 0.069, 0.5366, 0.9432], ["Nb", 0.7371, 0.0506, 0.8173], ["O", 0.9334, 0.3614, 0.7696], ["Sr", 0.9382, 0.4847, 0.8175], ["O", 0.6607, 0.9707, 0.6584], ["Nb", 0.8227, 0.0253, 0.6844], ["O", 0.1444, 0.7104, 0.9051], ["O", 0.8329, 0.6595, 0.965], ["O", 0.3301, 0.949, 0.7153], ["O", 0.9896, 0.9855, 0.9648], ["O", 0.5159, 0.0296, 0.9648], ["O", 0.3153, 0.9763, 0.8777], ["O", 0.1641, 0.345, 0.6121], ["O", 0.3517, 0.1885, 0.6147], ["O", 0.042, 0.8043, 0.6822], ["Nb", 0.6829, 0.209, 0.936], ["O", 0.6729, 0.3375, 0.9661], ["O", 0.5228, 0.9321, 0.8273], ["O", 0.8271, 0.6342, 0.8082], ["O", 0.7353, 0.219, 0.8232], ["O", 0.5337, 0.5295, 0.9658], ["O", 0.2257, 0.1439, 0.7352], ["O", 0.1647, 0.837, 0.6145], ["O", 0.3857, 0.441, 0.7205], ["O", 0.7919, 0.0701, 0.8628], ["O", 0.6177, 0.2074, 0.6669], ["Sr", 0.1173, 0.839, 0.7532], ["Sr", 0.4218, 0.3527, 0.931], ["O", 0.8818, 0.223, 0.6639], ["O", 0.3089, 0.6465, 0.9656], ["O", 0.2557, 0.4614, 0.7679], ["Sr", 0.6742, 0.8102, 0.8755], ["Nb", 0.781, 0.7592, 0.7926], ["Nb", 0.6744, 0.1371, 0.6378], ["O", 0.8496, 0.8503, 0.9161], ["O", 0.562, 0.2432, 0.9121], ["O", 0.2074, 0.7224, 0.8358], ["O", 0.7685, 0.8265, 0.6896], ["Sr", 0.5531, 0.9797, 0.7462], ["O", 0.7729, 0.0822, 0.716], ["O", 0.0066, 0.4785, 0.6114], ["O", 0.1535, 0.7985, 0.9654], ["Sr", 0.5808, 0.1194, 0.8712], ["Sr", 0.4624, 0.8302, 0.9354], ["Sr", 0.0078, 0.152, 0.767], ["O", 0.5218, 0.0101, 0.613], ["O", 0.3516, 0.9415, 0.7809]]}, "structure_after_r2scan": {"lattice_angstrom": [[9.228, 5.328, 0.0], [-9.228, 5.328, 0.0], [0.0, 0.0, 47.382]], "sites_fractional": [["Si", 0.0005, 0.4966, 0.5766], ["Si", 0.1652, 0.8347, 0.5802], ["Si", 0.9995, 0.9994, 0.5804], ["Si", 0.1672, 0.3322, 0.5779], ["Si", 0.3324, 0.668, 0.5772], ["Si", 0.3369, 0.1703, 0.5807], ["Si", 0.5014, 0.502, 0.5764], ["Si", 0.6712, 0.837, 0.5759], ["Si", 0.5016, 0.0011, 0.5781], ["Si", 0.671, 0.3308, 0.5793], ["Si", 0.8274, 0.6637, 0.579], ["Si", 0.8376, 0.1692, 0.5771], ["C", 0.1665, 0.6675, 0.5656], ["C", 0.3345, 0.0014, 0.5664], ["C", 0.1688, 0.1669, 0.5661], ["C", 0.3329, 0.5004, 0.5649], ["C", 0.5002, 0.8342, 0.5649], ["C", 0.5046, 0.3354, 0.5662], ["C", 0.6657, 0.6681, 0.5639], ["C", 0.8361, 0.0028, 0.5648], ["C", 0.6684, 0.1658, 0.5648], ["C", 0.8341, 0.4985, 0.5654], ["C", 0.9979, 0.8318, 0.566], ["C", 0.0026, 0.3329, 0.5639], ["Si", 0.1665, 0.6672, 0.5254], ["Si", 0.3331, 0.0004, 0.526], ["Si", 0.167, 0.1662, 0.526], ["Si", 0.3329, 0.4998, 0.525], ["Si", 0.4997, 0.8336, 0.525], ["Si", 0.501, 0.3334, 0.5257], ["Si", 0.6669, 0.6669, 0.5246], ["Si", 0.8343, 0.0006, 0.5251], ["Si", 0.6668, 0.1665, 0.5251], ["Si", 0.8332, 0.4996, 0.5255], ["Si", 0.9997, 0.8331, 0.5261], ["Si", 0.0004, 0.3328, 0.5246], ["C", 0.1667, 0.5, 0.5121], ["C", 0.3333, 0.8333, 0.5121], ["C", 0.1667, 1.0, 0.5121], ["C", 0.3333, 0.3333, 0.5121], ["C", 0.5, 0.6667, 0.5121], ["C", 0.5, 0.1667, 0.5121], ["C", 0.6667, 0.5, 0.5121], ["C", 0.8333, 0.8333, 0.5121], ["C", 0.6667, 1.0, 0.5121], ["C", 0.8333, 0.3333, 0.5121], ["C", 0.0, 0.6667, 0.5121], ["C", 0.0, 0.1667, 0.5121], ["Si", 0.1667, 0.5, 0.4721], ["Si", 0.3333, 0.8333, 0.4721], ["Si", 0.1667, 1.0, 0.4721], ["Si", 0.3333, 0.3333, 0.4721], ["Si", 0.5, 0.6667, 0.4721], ["Si", 0.5, 0.1667, 0.4721], ["Si", 0.6667, 0.5, 0.4721], ["Si", 0.8333, 0.8333, 0.4721], ["Si", 0.6667, 1.0, 0.4721], ["Si", 0.8333, 0.3333, 0.4721], ["Si", 0.0, 0.6667, 0.4721], ["Si", 0.0, 0.1667, 0.4721], ["C", 0.1667, 0.6667, 0.4588], ["C", 0.3333, 0.0, 0.4588], ["C", 0.1667, 0.1667, 0.4588], ["C", 0.3333, 0.5, 0.4588], ["C", 0.5, 0.8333, 0.4588], ["C", 0.5, 0.3333, 0.4588], ["C", 0.6667, 0.6667, 0.4588], ["C", 0.8333, 0.0, 0.4588], ["C", 0.6667, 0.1667, 0.4588], ["C", 0.8333, 0.5, 0.4588], ["C", 0.0, 0.8333, 0.4588], ["C", 0.0, 0.3333, 0.4588], ["Si", 0.1667, 0.6667, 0.4189], ["Si", 0.3333, 0.0, 0.4189], ["Si", 0.1667, 0.1667, 0.4189], ["Si", 0.3333, 0.5, 0.4189], ["Si", 0.5, 0.8333, 0.4189], ["Si", 0.5, 0.3333, 0.4189], ["Si", 0.6667, 0.6667, 0.4189], ["Si", 0.8333, 0.0, 0.4189], ["Si", 0.6667, 0.1667, 0.4189], ["Si", 0.8333, 0.5, 0.4189], ["Si", 0.0, 0.8333, 0.4189], ["Si", 0.0, 0.3333, 0.4189], ["C", 1.0, 0.5, 0.4058], ["C", 0.1667, 0.8333, 0.4058], ["C", 0.0, 0.0, 0.4058], ["C", 0.1667, 0.3333, 0.4058], ["C", 0.3333, 0.6667, 0.4058], ["C", 0.3333, 0.1667, 0.4058], ["C", 0.5, 0.5, 0.4058], ["C", 0.6667, 0.8333, 0.4058], ["C", 0.5, 1.0, 0.4058], ["C", 0.6667, 0.3333, 0.4058], ["C", 0.8333, 0.6667, 0.4058], ["C", 0.8333, 0.1667, 0.4058], ["Si", 1.0, 0.5, 0.3658], ["Si", 0.1667, 0.8333, 0.3658], ["Si", 0.0, 0.0, 0.3658], ["Si", 0.1667, 0.3333, 0.3658], ["Si", 0.3333, 0.6667, 0.3658], ["Si", 0.3333, 0.1667, 0.3658], ["Si", 0.5, 0.5, 0.3658], ["Si", 0.6667, 0.8333, 0.3658], ["Si", 0.5, 1.0, 0.3658], ["Si", 0.6667, 0.3333, 0.3658], ["Si", 0.8333, 0.6667, 0.3658], ["Si", 0.8333, 0.1667, 0.3658], ["C", 0.1667, 0.6667, 0.3525], ["C", 0.3333, 0.0, 0.3525], ["C", 0.1667, 0.1667, 0.3525], ["C", 0.3333, 0.5, 0.3525], ["C", 0.5, 0.8333, 0.3525], ["C", 0.5, 0.3333, 0.3525], ["C", 0.6667, 0.6667, 0.3525], ["C", 0.8333, 0.0, 0.3525], ["C", 0.6667, 0.1667, 0.3525], ["C", 0.8333, 0.5, 0.3525], ["C", 0.0, 0.8333, 0.3525], ["C", 0.0, 0.3333, 0.3525], ["H", 0.1667, 0.6667, 0.3299], ["H", 0.3333, 0.0, 0.3299], ["H", 0.1667, 0.1667, 0.3299], ["H", 0.3333, 0.5, 0.3299], ["H", 0.5, 0.8333, 0.3299], ["H", 0.5, 0.3333, 0.3299], ["H", 0.6667, 0.6667, 0.3299], ["H", 0.8333, 0.0, 0.3299], ["H", 0.6667, 0.1667, 0.3299], ["H", 0.8333, 0.5, 0.3299], ["H", 0.0, 0.8333, 0.3299], ["H", 0.0, 0.3333, 0.3299], ["Si", 0.9979, 0.4971, 0.0099], ["Si", 0.1644, 0.8285, 0.999], ["Si", 0.9988, 0.9988, 0.999], ["Si", 0.1653, 0.3328, 0.9971], ["Si", 0.3326, 0.6616, 0.9992], ["Si", 0.3261, 0.1614, 0.9975], ["Si", 0.5042, 0.5034, 0.9997], ["Si", 0.6663, 0.8341, 0.0006], ["Si", 0.5009, 0.0057, 0.9987], ["Si", 0.6613, 0.3294, 0.9999], ["Si", 0.8361, 0.668, 0.0007], ["Si", 0.8269, 0.1655, 0.0011], ["C", 0.1667, 0.6642, 0.014], ["C", 0.3306, 0.9975, 0.0121], ["C", 0.1641, 0.1667, 0.0122], ["C", 0.3335, 0.4973, 0.0125], ["C", 0.4984, 0.8339, 0.012], ["C", 0.4962, 0.3312, 0.0122], ["C", 0.67, 0.6692, 0.0138], ["C", 0.8322, 0.0002, 0.0131], ["C", 0.664, 0.1675, 0.0144], ["C", 0.8301, 0.4983, 0.0134], ["C", 0.0008, 0.8327, 0.0132], ["C", 0.9988, 0.3306, 0.0137], ["Si", 0.1678, 0.6672, 0.0541], ["Si", 0.3327, 0.0, 0.0522], ["Si", 0.1669, 0.1671, 0.0521], ["Si", 0.3335, 0.4987, 0.0524], ["Si", 0.5, 0.8336, 0.0524], ["Si", 0.498, 0.3317, 0.0523], ["Si", 0.6675, 0.6678, 0.0532], ["Si", 0.8328, 0.9995, 0.0529], ["Si", 0.665, 0.166, 0.0534], ["Si", 0.8317, 0.4996, 0.0542], ["Si", 0.0004, 0.8342, 0.0528], ["Si", 0.0004, 0.332, 0.054], ["C", 0.1667, 0.5, 0.0663], ["C", 0.3333, 0.8333, 0.0663], ["C", 0.1667, 1.0, 0.0663], ["C", 0.3333, 0.3333, 0.0663], ["C", 0.5, 0.6667, 0.0663], ["C", 0.5, 0.1667, 0.0663], ["C", 0.6667, 0.5, 0.0663], ["C", 0.8333, 0.8333, 0.0663], ["C", 0.6667, 1.0, 0.0663], ["C", 0.8333, 0.3333, 0.0663], ["C", 0.0, 0.6667, 0.0663], ["C", 0.0, 0.1667, 0.0663], ["Si", 0.1667, 0.5, 0.1063], ["Si", 0.3333, 0.8333, 0.1063], ["Si", 0.1667, 1.0, 0.1063], ["Si", 0.3333, 0.3333, 0.1063], ["Si", 0.5, 0.6667, 0.1063], ["Si", 0.5, 0.1667, 0.1063], ["Si", 0.6667, 0.5, 0.1063], ["Si", 0.8333, 0.8333, 0.1063], ["Si", 0.6667, 1.0, 0.1063], ["Si", 0.8333, 0.3333, 0.1063], ["Si", 0.0, 0.6667, 0.1063], ["Si", 0.0, 0.1667, 0.1063], ["C", 0.1667, 0.6667, 0.1196], ["C", 0.3333, 0.0, 0.1196], ["C", 0.1667, 0.1667, 0.1196], ["C", 0.3333, 0.5, 0.1196], ["C", 0.5, 0.8333, 0.1196], ["C", 0.5, 0.3333, 0.1196], ["C", 0.6667, 0.6667, 0.1196], ["C", 0.8333, 0.0, 0.1196], ["C", 0.6667, 0.1667, 0.1196], ["C", 0.8333, 0.5, 0.1196], ["C", 0.0, 0.8333, 0.1196], ["C", 0.0, 0.3333, 0.1196], ["Si", 0.1667, 0.6667, 0.1594], ["Si", 0.3333, 0.0, 0.1594], ["Si", 0.1667, 0.1667, 0.1594], ["Si", 0.3333, 0.5, 0.1594], ["Si", 0.5, 0.8333, 0.1594], ["Si", 0.5, 0.3333, 0.1594], ["Si", 0.6667, 0.6667, 0.1594], ["Si", 0.8333, 0.0, 0.1594], ["Si", 0.6667, 0.1667, 0.1594], ["Si", 0.8333, 0.5, 0.1594], ["Si", 0.0, 0.8333, 0.1594], ["Si", 0.0, 0.3333, 0.1594], ["C", 1.0, 0.5, 0.1726], ["C", 0.1667, 0.8333, 0.1726], ["C", 0.0, 0.0, 0.1726], ["C", 0.1667, 0.3333, 0.1726], ["C", 0.3333, 0.6667, 0.1726], ["C", 0.3333, 0.1667, 0.1726], ["C", 0.5, 0.5, 0.1726], ["C", 0.6667, 0.8333, 0.1726], ["C", 0.5, 1.0, 0.1726], ["C", 0.6667, 0.3333, 0.1726], ["C", 0.8333, 0.6667, 0.1726], ["C", 0.8333, 0.1667, 0.1726], ["Si", 1.0, 0.5, 0.2126], ["Si", 0.1667, 0.8333, 0.2126], ["Si", 0.0, 0.0, 0.2126], ["Si", 0.1667, 0.3333, 0.2126], ["Si", 0.3333, 0.6667, 0.2126], ["Si", 0.3333, 0.1667, 0.2126], ["Si", 0.5, 0.5, 0.2126], ["Si", 0.6667, 0.8333, 0.2126], ["Si", 0.5, 1.0, 0.2126], ["Si", 0.6667, 0.3333, 0.2126], ["Si", 0.8333, 0.6667, 0.2126], ["Si", 0.8333, 0.1667, 0.2126], ["C", 0.1667, 0.6667, 0.2259], ["C", 0.3333, 0.0, 0.2259], ["C", 0.1667, 0.1667, 0.2259], ["C", 0.3333, 0.5, 0.2259], ["C", 0.5, 0.8333, 0.2259], ["C", 0.5, 0.3333, 0.2259], ["C", 0.6667, 0.6667, 0.2259], ["C", 0.8333, 0.0, 0.2259], ["C", 0.6667, 0.1667, 0.2259], ["C", 0.8333, 0.5, 0.2259], ["C", 0.0, 0.8333, 0.2259], ["C", 0.0, 0.3333, 0.2259], ["H", 0.1667, 0.6667, 0.2485], ["H", 0.3333, 0.0, 0.2485], ["H", 0.1667, 0.1667, 0.2485], ["H", 0.3333, 0.5, 0.2485], ["H", 0.5, 0.8333, 0.2485], ["H", 0.5, 0.3333, 0.2485], ["H", 0.6667, 0.6667, 0.2485], ["H", 0.8333, 0.0, 0.2485], ["H", 0.6667, 0.1667, 0.2485], ["H", 0.8333, 0.5, 0.2485], ["H", 0.0, 0.8333, 0.2485], ["H", 0.0, 0.3333, 0.2485], ["O", 0.751, 0.7998, 0.8225], ["O", 0.0293, 0.3451, 0.8585], ["Nb", 0.8467, 0.7061, 0.6997], ["Nb", 0.0428, 0.3717, 0.6395], ["O", 0.9651, 0.8517, 0.7766], ["Nb", 0.4487, 0.5466, 0.7526], ["O", 0.1446, 0.3358, 0.9634], ["O", 0.1006, 0.1398, 0.887], ["O", 0.5607, 0.1942, 0.731], ["O", 0.1638, 0.6033, 0.783], ["O", 0.0933, 0.552, 0.7251], ["O", 0.0991, 0.2906, 0.7267], ["O", 0.2162, 0.3871, 0.6692], ["O", 0.675, 0.3071, 0.6141], ["Sr", 0.9686, 0.6481, 0.6405], ["O", 0.8197, 0.1744, 0.9675], ["O", 0.8485, 0.1885, 0.6124], ["O", 0.0826, 0.5254, 0.6623], ["O", 0.7936, 0.639, 0.6121], ["O", 0.5944, 0.6016, 0.9137], ["Sr", 0.296, 0.6708, 0.6904], ["Nb", 0.7191, 0.708, 0.9428], ["O", 0.876, 0.3421, 0.9228], ["Nb", 0.2146, 0.2783, 0.6985], ["Nb", 0.0025, 0.165, 0.8579], ["O", 0.4383, 0.688, 0.7334], ["O", 0.6865, 0.0493, 0.9168], ["O", 0.4649, 0.796, 0.883], ["Nb", 0.3633, 0.7563, 0.8037], ["O", 0.3356, 0.1905, 0.6837], ["Sr", 0.1346, 0.9431, 0.9318], ["O", 0.3128, 0.1513, 0.9634], ["O", 0.6693, 0.8363, 0.6112], ["O", 0.763, 0.9855, 0.7779], ["O", 0.4944, 0.5154, 0.6122], ["Sr", 0.1632, 0.0176, 0.6446], ["Sr", 0.8077, 0.3569, 0.707], ["O", 0.3446, 0.6727, 0.6131], ["O", 0.6659, 0.827, 0.9648], ["O", 0.9931, 0.0026, 0.6138], ["Sr", 0.5341, 0.367, 0.6469], ["O", 0.7563, 0.5384, 0.6782], ["Nb", 0.2936, 0.7859, 0.8726], ["Nb", 0.3808, 0.1016, 0.7153], ["O", 0.6375, 0.6009, 0.7655], ["O", 0.4987, 0.6602, 0.6663], ["Nb", 0.5113, 0.6837, 0.6292], ["O", 0.8782, 0.64, 0.7324], ["Nb", 0.1114, 0.4518, 0.7554], ["O", 0.4468, 0.6573, 0.7895], ["O", 0.0381, 0.1019, 0.6832], ["O", 0.9853, 0.1077, 0.8187], ["Sr", 0.9546, 0.1371, 0.9326], ["Sr", 0.0847, 0.5492, 0.9436], ["Nb", 0.7505, 0.0077, 0.8159], ["O", 0.9404, 0.3244, 0.7704], ["Sr", 0.958, 0.4443, 0.8183], ["O", 0.6746, 0.9771, 0.6591], ["Nb", 0.8313, 0.0347, 0.6849], ["O", 0.1815, 0.7279, 0.9048], ["O", 0.8353, 0.6566, 0.9654], ["O", 0.3459, 0.9137, 0.7116], ["O", 0.9902, 0.9863, 0.9652], ["O", 0.5196, 0.0296, 0.9647], ["O", 0.345, 0.972, 0.868], ["O", 0.1625, 0.3442, 0.613], ["O", 0.3497, 0.1849, 0.6146], ["O", 0.0244, 0.8054, 0.6832], ["Nb", 0.6956, 0.2104, 0.9366], ["O", 0.6653, 0.3331, 0.9655], ["O", 0.54, 0.89, 0.825], ["O", 0.8385, 0.5864, 0.809], ["O", 0.754, 0.1782, 0.8219], ["O", 0.5345, 0.5289, 0.966], ["O", 0.2344, 0.0798, 0.739], ["O", 0.1628, 0.8323, 0.6142], ["O", 0.3932, 0.413, 0.7206], ["O", 0.8025, 0.0272, 0.862], ["O", 0.6141, 0.2032, 0.6671], ["Sr", 0.1318, 0.7901, 0.7504], ["Sr", 0.4503, 0.3434, 0.9323], ["O", 0.8865, 0.2384, 0.6637], ["O", 0.318, 0.6531, 0.9656], ["O", 0.2641, 0.4115, 0.7691], ["Sr", 0.6822, 0.7707, 0.8745], ["Nb", 0.7962, 0.7123, 0.7927], ["Nb", 0.6752, 0.1385, 0.6374], ["O", 0.8495, 0.8368, 0.9167], ["O", 0.5727, 0.2288, 0.9103], ["O", 0.2282, 0.6865, 0.8364], ["O", 0.7802, 0.8481, 0.7003], ["Sr", 0.5762, 0.9631, 0.7446], ["O", 0.7871, 0.1075, 0.7148], ["O", 0.9994, 0.478, 0.6115], ["O", 0.1531, 0.7986, 0.9655], ["Sr", 0.6108, 0.1021, 0.8712], ["Sr", 0.471, 0.8355, 0.9355], ["Sr", 0.0374, 0.1073, 0.768], ["O", 0.5227, 0.0084, 0.6134], ["O", 0.3689, 0.8851, 0.778]]}, "definitions": "The barrier for holes is the channel's valence edge less the insulator's, and that for electrons is the insulator's conduction edge less the channel's. By our own rule, the glass's valence edge passes over one filled level for every 20 anions, which in oxides usually puts it 0.2 to 0.7 eV under the highest, and with nitrogen can put it further. Its conduction edge passes over up to as many empty levels that are spread over fewer than ten atoms.", "run_times": ["r²SCAN and HSE06 on the channel's crystal (8 atoms): 8 s on 16 vCPUs (Intel Xeon).", "melt, quench and vibrations of the glass with PET-MAD, 6 runs (99 atoms): 1,498 to 3,215 s each on 4 vCPUs (AMD EPYC).", "r²SCAN relaxation of the glass in the DFT code, 6 runs (99 atoms): 225 to 737 s each on 16 vCPUs (AMD EPYC, Intel Xeon).", "levels of the glass in the DFT code, once with HSE06 and twice with dielectric-dependent PBE0, 6 runs (99 atoms): 317 to 440 s each on 16 vCPUs (AMD EPYC, Intel Xeon).", "melt and quench of the insulator on the channel with PET-MAD, 10 runs (268 atoms): 671 to 1,529 s each on 16 vCPUs (AMD EPYC, Intel Xeon).", "r²SCAN relaxation of the stack in the DFT code, 10 runs (364 atoms): 271 to 565 s each on 16 vCPUs (AMD EPYC, Intel Xeon)."]}